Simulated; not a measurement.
{"formula": "Y6Rh2S", "space_group": "P2_1/c", "property": "relaxed structure and formation energy", "method": {"name": "r²SCAN", "program": "dft", "known_error": "On alloys and other crystals with few anions or none in our tests, it missed measured formation enthalpies by 0.05 eV per atom and volumes by 1.5% on average. Its competing phases and elements may have used any of our builds. Put on one zero, their energies agreed within 0.13 meV per atom in nine of ten, but about one magnetic run in fifty ended in another state."}, "notes": ["The hull is built from a list of measured and predicted phases of these elements, in the same method. Most of those were relaxed by a learned potential and then loosely by DFT, which in a few left the potential's cell as it was.", "In our tests the cohesive energies of 22 transition metals missed by 0.4 eV per atom on average, and a compound carries its elements' errors in proportion.", "The states at the Fermi level are averaged over about 0.1 eV.", "A label such as Y1 counts that element's sites, in the structure's order.", "The formation energy is relative to hcp Y (ferromagnetic in r²SCAN, unlike the real metal; the moments lower that metal by about 40 meV per Y atom), fcc Rh and orthorhombic S₈.", "Our list of phases has no other structure of this formula, so none was compared."], "caution": "Some of these results are doubtful; see the notes after them.", "structure": {"cell": {"a": 6.57, "b": 7.139, "c": 11.687, "beta": 121.41}, "sites": [["Y", "4e", 0.1046, 0.0503, 0.2548], ["Y", "4e", 0.2559, 0.6691, 0.0756], ["Y", "4e", 0.4053, 0.1817, 0.0696], ["Rh", "4e", 0.314, 0.1108, 0.7688], ["S", "2a", 0, 0, 0]], "relaxed_in": "r²SCAN", "before_relaxation": {"source": "a calculated one from the Alexandria database", "space_group": "P2_1/c", "cell": {"a": 6.509, "b": 7.24, "c": 11.74, "beta": 122.36}, "sites": [["Y", "4e", 0.1051, 0.0472, 0.2542], ["Y", "4e", 0.2496, 0.6694, 0.0697], ["Y", "4e", 0.4119, 0.181, 0.0729], ["Rh", "4e", 0.3049, 0.1114, 0.7546], ["S", "2a", 0, 0, 0]]}}, "values": {"formation_energy_eV_per_atom": -0.901, "energy_above_hull_meV_per_atom": 60, "cohesive_energy_eV_per_atom": 5.19, "band_gap_eV": 0.0, "states_at_fermi_level_per_eV_per_atom": 0.91, "unenhanced_sommerfeld_coefficient_mJ_per_K2_per_mol_of_atoms": 2.15, "density_g_per_cm3": 5.48, "volume_Å3_per_atom": 25.99, "magnetic_order": "ferromagnetic", "kind_of_order_is_decided_in_this_method": false, "net_moment_μB_per_formula_unit": 1.04, "dimensions_of_bonding": 3, "is_polar": false, "nearest_neighbours_Å": {"Y–S": 2.68, "Y–Rh": 2.75}, "neighbours": {"Y1": "1 S at 2.71 Å, 2 Rh at 2.75 and 2.86 Å and 11 Y at 3.68 to 3.89 Å", "Y2": "1 S at 2.76 Å, 2 Rh at 2.89 and 2.90 Å and 11 Y at 3.54 to 3.90 Å [1 more Rh at 3.83 Å]", "Y3": "1 S at 2.68 Å, 3 Rh (1 at 2.77, 1 at 3.07 and 1 at 3.28 Å) and 10 Y at 3.54 to 3.90 Å", "Rh": "7 Y at 2.75 to 3.28 Å", "S": "6 Y (2 at 2.68, 2 at 2.71 and 2 at 2.76 Å) [SY₆ octahedron]"}, "lowest_mixture_of_other_formulas": [{"formula": "Y5Rh2", "space_group": "C2/c", "share_of_atoms": 0.583, "formation_energy_eV_per_atom": -0.586, "structure_is_by_analogy": true}, {"formula": "Y6RhS4", "space_group": "Cmcm", "share_of_atoms": 0.306, "formation_energy_eV_per_atom": -1.837, "structure_is_by_analogy": true}, {"formula": "Y3Rh", "space_group": "Pnma", "share_of_atoms": 0.111, "formation_energy_eV_per_atom": -0.52, "structure_is_from": "the Materials Project"}], "energy_above_that_mixture_meV_per_atom": 60}, "notes_on_the_results": {"notes": ["DFT reaches this structure both by itself and after a learned potential has taken the relaxation's first steps. No distortion of lower symmetry was looked for, except any that an order of spins or orbitals brings, so the crystal may be unstable against one.", "The magnetic order is undecided, since the lowest states are too close to rank with confidence. DFT often gives a metal weak moments that the real one lacks, so this one's may not be real."]}, "run_times": {"relaxation_and_ground_state": ["The learned potential PET-MAD, first guess at the structure, which DFT may not use (18 atoms): 15 s on 4 vCPUs (Intel Xeon).", "r²SCAN single point, 2 runs (18 atoms, 24 k-points, spin-polarised): 44 to 52 s each on 4 vCPUs (Intel Xeon).", "r²SCAN single point, 13 runs (18 atoms): from 8 s (72 k-points, light settings) to 1.9 min (200 k-points, spin-polarised) on 16 vCPUs, summing to 13 min.", "r²SCAN relaxation, 3 runs (18 atoms, 6 steps): from 36 s (90 k-points) to 2.1 min (90 k-points, spin-polarised) on 16 vCPUs (Intel Xeon), summing to 3.6 min.", "r²SCAN single point with band energies (18 atoms, 200 k-points, bands at 164 k-points, spin-polarised): 2.8 min on 16 vCPUs (Intel Xeon).", "Together these used 5.4 vCPU-hours."]}}